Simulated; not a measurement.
{"formula": "Ag2Sc2GeO6", "space_group": "C2/m", "property": "lattice thermal conductivity", "of": {"temperature_K": 600}, "method": {"name": "the phonons' Boltzmann equation with three-phonon, four-phonon and isotope scattering, and wave-like tunnelling between branches, on forces from r²SCAN", "program": "The DFT code, phono3py 4.13 and FourPhonon 1.3, with our own scripts for the force constants", "known_error": "In our test of r²SCAN near 300 K on 7 crystals with such strongly damped phonons, it was typically a factor of 1.4 from the measured value, and mostly too low."}, "notes": ["The crystal is taken as perfectly ordered, and any mixing of its elements on one kind of site, as in a solid solution, would usually lower the conductivity, and greatly if their masses differ widely.", "The conductivity is a mean over directions, for the perfect lattice as it is at 0 K, whether or not that survives to this temperature.", "The force constants were fitted to the forces in 128 randomly displaced supercells, with Born charges found by perturbation theory with r²SCAN.", "The strongest bonds set the cubic forces' share, which says little of a loosely held atom.", "The carriers' medians are weighted by the heat that each mode carries, and that of the free path needn't be the product of the other two. These medians follow whichever modes still carry the heat, so more scattering can raise them.", "Branches are counted from the lowest at each wavevector.", "The phonons' mesh has 810 wavevectors, and a listed mode's share of the heat is that of all its equivalent wavevectors together. The modes nearest Γ also stand for the longer waves that the mesh misses, so their shares, and those of the lowest frequencies, depend on the mesh. The four-phonon rates are sampled at random, so the lifetime and share of a mode that is scattered mostly that way can be far off.", "Tunnelling between branches is in the conductivity, and is left out of the shares of the heat and of the medians.", "An element's sites are numbered in the order in which the structure lists them.", "Wavevectors q are in the reciprocal axes of the conventional cell.", "The remaining notes are on the crystal's structure and ground state.", "r²SCAN puts Cu's and Ag's filled d levels too high, so such a compound's gap is typically 0.8 to 1.5 eV too narrow, and can close."], "caution": "Some of these results are doubtful; see the notes after them.", "values": {"conductivity_W_per_m_K": 5.3, "conductivity_by_axis_W_per_m_K": {"a": 4.6, "b": 4.1, "c": 6.9}, "principal_conductivities_W_per_m_K": [4.1, 4.3, 7.5], "isotopically_pure_conductivity_W_per_m_K": 5.3, "conductivity_in_100_nm_grains_W_per_m_K": 4.0, "conductivity_by_axis_within_one_100_nm_grain_W_per_m_K": {"a": 3.9, "b": 3.5, "c": 4.3}, "frequency_below_which_heat_is_carried_in_100_nm_grains_cm-1": {"50%": 116, "90%": 272}, "percent_of_heat_by_the_lowest_three_branches_in_100_nm_grains": 30, "lattice_thermal_diffusivity_mm2_per_s": 1.9, "isochoric_heat_capacity_MJ_per_m3_K": 2.76, "heat_carriers": {"median_free_path_nm": 15, "median_speed_km_per_s": 3.8, "median_lifetime_ps": 3.8, "percent_of_heat_capacity_that_carries_half_the_heat": 1.2}, "frequency_below_which_heat_is_carried_cm-1": {"50%": 77, "90%": 244}, "percent_of_heat_by_frequency_cm-1": {"0 to 50": 44, "50 to 100": 14, "100 to 150": 19, "150 to 200": 10, "200 to 250": 4, "250 to 300": 4, "300 to 350": 1, "over 350": 4}, "percent_of_heat_by_branch": {"1": 31, "2": 11, "3": 4, "4": 5, "5": 6, "6": 8, "7 to 33": 35}, "modes_that_carry_the_most_heat": [{"branch": 1, "at": "q = (1/9, 0, 0)", "equivalent_wavevectors": 2, "frequency_cm-1": 13, "speed_km_per_s": 5.6, "lifetime_ps": 82, "percent_of_heat": 6.9}, {"branch": 1, "at": "q = (1/9, 1/5, 0)", "equivalent_wavevectors": 4, "frequency_cm-1": 16, "speed_km_per_s": 4.6, "lifetime_ps": 45, "percent_of_heat": 4.3}, {"branch": 2, "at": "q = (1/9, 0, −1/9)", "equivalent_wavevectors": 2, "frequency_cm-1": 29, "speed_km_per_s": 6.2, "lifetime_ps": 34, "percent_of_heat": 3.2}, {"branch": 1, "at": "q = (1/9, 1/5, −1/9)", "equivalent_wavevectors": 4, "frequency_cm-1": 30, "speed_km_per_s": 5.6, "lifetime_ps": 23, "percent_of_heat": 3.0}, {"branch": 1, "at": "q = (2/9, 1/5, 0)", "equivalent_wavevectors": 4, "frequency_cm-1": 30, "speed_km_per_s": 4.4, "lifetime_ps": 18, "percent_of_heat": 1.2}, {"branch": 2, "at": "q = (0, 1/5, 1/9)", "equivalent_wavevectors": 4, "frequency_cm-1": 37, "speed_km_per_s": 3.7, "lifetime_ps": 19, "percent_of_heat": 1.1}, {"branch": 1, "at": "q = (2/9, 1/5, −1/9)", "equivalent_wavevectors": 4, "frequency_cm-1": 26, "speed_km_per_s": 3.7, "lifetime_ps": 25, "percent_of_heat": 1.1}, {"branch": 2, "at": "q = (1/9, 0, 0)", "equivalent_wavevectors": 2, "frequency_cm-1": 27, "speed_km_per_s": 3.4, "lifetime_ps": 36, "percent_of_heat": 1.1}], "heat_capacity_weighted_anharmonic_linewidth_percent_of_frequency": 7.0, "that_linewidth_without_four_phonon_scattering_percent": 3.2, "cubic_forces_at_classical_thermal_displacements_percent_of_harmonic": 23, "four_phonon_percent_of_heat_carrying_phonons_scattering": 22, "tunnelling_percent_of_conductivity": 10}, "structure": {"cell": {"a": 5.334, "b": 9.336, "c": 6.272, "beta": 99.34}, "sites": [["Ag", "4g", 0, 0.1589, 0], ["Sc", "4h", 0, 0.3379, 0.5], ["Ge", "2c", 0, 0, 0.5], ["O", "4i", 0.3304, 0, 0.6522], ["O", "8j", 0.1175, 0.1554, 0.3346]], "relaxed_in": "r²SCAN", "starting_structure": "a calculated one from the Alexandria database"}, "ground_state": {"method": "r²SCAN", "program": "dft", "energy_above_hull_meV_per_atom": 88, "magnetic_order": "none"}, "notes_on_the_results": {"notes": ["The direction of the lowest principal value lies along b.", "The conductivity would be 50% higher without four-phonon scattering, and unchanged in the relaxation-time approximation. The rise without four-phonon scattering is more than those collisions' share suggests, partly since it rests on modes with little other scattering, which are sampled coarsely.", "Our own correction for the longest sound waves, which phono3py's mesh samples poorly, gives 10% of the conductivity.", "The grains' walls are taken to scatter every phonon. The conductivity in grains includes 0.54 W/(m K) of tunnelling, which was calculated again with the walls' scattering added to the modes' widths. The values by axis within one grain include tunnelling.", "Tunnelling isn't calculated again for the mean values without four-phonon scattering and with one isotope of each element, but is held at 0.54 W/(m K).", "By the fitted force constants, the lowest optical mode at Γ is 54 cm⁻¹, moving the atoms mostly along a, with 90% of its kinetic energy on Ag; and the lowest mode of the waves that double the cell, at q = (0, 0, 1/2), is 25 cm⁻¹, moving the atoms mostly along a, with 36% of its kinetic energy on O (23% on O2 and 13% on O1), 35% on Sc and 29% on Ge. Under 40 cm⁻¹ the fit can be off by tens of cm⁻¹, and can hide a weak instability. A mode can be low because its atoms are heavy, so these shares needn't show which atom is held most loosely.", "At 600 K its phonons are strongly damped. Heat then also shifts their frequencies, which is left out, and can change the value by a third or more.", "A separate calculation of its harmonic spectrum, by frozen waves, found no imaginary mode at its own wavevectors."]}, "run_times": {"this_property": ["Drawing of randomly displaced supercells: 1 s on 4 vCPUs (AMD EPYC).", "r²SCAN single point, 22 runs (55 atoms): from 8 s to 22 s (both of those: 2×2×2 k-mesh) on 16 vCPUs, summing to 5.7 min.", "r²SCAN single point, 110 runs: from 17 s (33 atoms, 6 k-points) to 50 s (55 atoms, 6 k-points) on 4 vCPUs (Intel Xeon), summing to 60 min.", "r²SCAN DFPT permittivity and Born charges with their ground state (11 atoms, 100 k-points, further k-points of its own for the field's response): 15 s on 16 vCPUs (Intel Xeon).", "phono3py and FourPhonon, phonon Boltzmann transport with three-phonon scattering and randomly sampled four-phonon processes, after a fit of force constants to given forces (11 atoms, 810 three-phonon q-points): 9.5 min on 16 vCPUs (Intel Xeon).", "Together these used 8.2 vCPU-hours."]}}